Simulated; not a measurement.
{"formula": "Sr3Rh4Ge4", "space_group": "I-43m", "property": "optical response and colour of a metal", "method": {"name": "r²SCAN", "program": "dft", "known_error": "In our tests on 21 metals, its reflectance near 633 nm missed the measured one by 4 percentage points in the median, but by 19 to 28 in copper, TiN and AuAl₂, and in an earlier test by 38 in VN."}, "notes": ["The spectrum is that of independent particles, without local fields or spin–orbit coupling. The free electrons' damping isn't calculated, but taken as 0.1 eV. The transitions between bands are smeared by 0.1 eV, and their lifetimes, which would smooth peaks and dips, are left out.", "A reflectance is a flat surface's at normal incidence, and the colour is that of its mirror reflection in daylight. They and ε are means over polarisations. The film is free-standing and has that mean ε, and the sunlight is AM1.5G. The sphere is far smaller than the wavelength, and a value for a range is a mean over photon energy. The dip is the lowest clear local minimum from 390 to 750 nm, and its place is only rough.", "The lowest plasmon is taken as the first energy at which ε₁ rises through zero with an ε₂ under 2, or under 5 if that zero is sharp. The strongest peak of energy loss can lie far higher. Over 8 eV ε₁ often grazes zero, so the plasmon can be many eV wide, and another zero could have counted. Its energy hasn't been tested against measurement."], "structure": {"cell": {"a": 7.706}, "sites": [["Sr", "6b", 0, 0.5, 0.5], ["Rh", "8c", 0.1337, 0.1337, 0.1337], ["Ge", "8c", 0.3146, 0.3146, 0.3146]], "relaxed_in": "r²SCAN", "starting_structure": "a calculated one, made by putting other elements into a structure from the Materials Project or the Crystallography Open Database and relaxing it with the learned potential PET-OMat"}, "values": {"unscreened_plasma_energy_of_free_electrons_eV": 2.31, "lowest_plasmon_eV": 13.62, "interband_onset_eV": null, "reflectance_percent": {"450 nm": 48, "550 nm": 41, "633 nm": 48, "650 nm": 48}, "permittivity_at_633_nm": {"ε1": -0.67, "ε2": 13}, "dip_in_reflectance": {"wavelength_nm": 550, "reflectance_percent": 41}, "interband_ε2": {"0.5 eV": 77, "0.75 eV": 42, "1 eV": 39, "1.25 eV": 21, "1.5 eV": 14, "2 eV": 12, "3 eV": 8.2, "5 eV": 6.0}, "plasmonic_quality_−ε1/ε2_at_633_nm": 0.05, "colour_CIELAB": {"L*": 71, "a*": 4, "b*": -4, "C*": 6}, "sunlight_absorbed_by_an_opaque_piece_percent": 47, "daylight_through_a_10_nm_film_percent": 36, "absorption_of_a_small_sphere_in_water_um2_per_um3": {"400 to 700 nm": 21, "700 to 1350 nm": 7.9}, "mean_interband_ε2_from_800_to_2500_nm": 37}, "ground_state": {"method": "r²SCAN", "program": "dft", "energy_above_hull_meV_per_atom": 11, "magnetic_order": "none"}, "notes_on_the_results": {"notes": ["The mean ε₁ first rises through zero at 0.22 eV, but with an ε₂ of 115 that is too damped to count as a plasmon. The lowest zero that is sharp, or has little loss, is the plasmon at 13.62 eV.", "The mean ε₂ of the transitions between bands is already over 1 at 0.3 eV, the lowest energy that is looked at, so no onset is given. A clear window, in which it stays under 1 just above the plasmon, is looked for only where the plasmon lies under 5 eV.", "The absorption of a small sphere of it in water has no strong, clear peak between 0.5 and 5 eV, but rises to 61 μm² per μm³ by 5 eV. The sphere's plasmon needs ε₁ near −3.5 and a small ε₂."]}, "run_times": {"this_property": ["r²SCAN single point with independent-particle optics (11 atoms, 7×7×7 k-mesh, 179 bands, k·p interpolation between the k-points): 96 s on 4 vCPUs (AMD EPYC)."]}}